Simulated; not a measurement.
{"formula": "Hf4Ni3Ir", "space_group": "Pmm2", "property": "relaxed structure and formation energy", "method": {"name": "r²SCAN", "program": "dft", "known_error": "On alloys and other crystals with few anions or none in our tests, it missed measured formation enthalpies by 0.05 eV per atom and volumes by 1.5% on average. Its competing phases and elements may have used any of our builds. Put on one zero, their energies agreed within 0.13 meV per atom in nine of ten, but about one magnetic run in fifty ended in another state."}, "notes": ["A learned potential took the relaxation's first steps, and DFT finished it. No distortion of lower symmetry was looked for, except any that an order of spins or orbitals brings, so the crystal may be unstable against one.", "The values with spin–orbit coupling rest on a further run, with no atom moved. All the others leave it out.", "The hull is built from a list of measured and predicted phases of these elements, in the same method. Most of those were relaxed by a learned potential and then loosely by DFT, which in a few left the potential's cell as it was.", "In our tests the cohesive energies of 22 transition metals missed by 0.4 eV per atom on average, and a compound carries its elements' errors in proportion.", "The states at the Fermi level are averaged over about 0.1 eV.", "A label such as Hf1 counts that element's sites, in the structure's order.", "The formation energy is relative to hcp Hf, ferromagnetic fcc Ni and fcc Ir."], "caution": "Some of these results are doubtful; see the notes after them.", "values": {"formation_energy_eV_per_atom": -0.628, "energy_above_hull_meV_per_atom": 12, "cohesive_energy_eV_per_atom": 6.44, "band_gap_eV": 0.0, "states_at_fermi_level_per_eV_per_atom": 0.62, "unenhanced_sommerfeld_coefficient_mJ_per_K2_per_mol_of_atoms": 1.47, "density_g_per_cm3": 13.56, "volume_Å3_per_atom": 16.57, "magnetic_order": "none", "formation_energy_with_spin_orbit_eV_per_atom": -0.636, "band_gap_with_spin_orbit_eV": 0.0, "states_at_fermi_level_with_spin_orbit_per_eV_per_atom": 0.62, "dimensions_of_bonding": 3, "is_polar": true, "nearest_neighbours_Å": {"Ni–Ni": 2.61, "Hf–Ni": 2.62, "Hf–Ir": 2.69}, "neighbours": {"Hf1": "4 Ir at 2.69 Å, 3 Ni (1 at 2.72 and 2 at 2.86 Å) and 6 Hf (2 at 3.25 and 4 at 3.41 Å)", "Hf2": "5 Ni at 2.68 Å, 2 Ir at 2.80 Å and 6 Hf (2 at 3.25 and 4 at 3.38 Å)", "Hf3": "7 Ni (1 at 2.62, 4 at 2.69 and 2 at 2.70 Å) and 8 Hf (2 at 3.25, 4 at 3.38 and 2 at 3.41 Å)", "Hf4": "6 Ni (4 at 2.69 and 2 at 2.70 Å), 1 Ir at 2.74 Å and 8 Hf (2 at 3.25 and 6 at 3.41 Å)", "Ni1 and Ni2": "2 Ni at 2.61 Å and 7 Hf at 2.68 to 2.72 Å", "Ni3": "7 Hf (1 at 2.62, 4 at 2.68 and 2 at 2.86 Å) and 2 Ir at 2.73 Å", "Ir": "7 Hf (4 at 2.69, 1 at 2.74 and 2 at 2.80 Å) and 2 Ni at 2.73 Å"}, "shortest_distances_of_other_pairs_Å": {"Ir–Ir": 3.25}, "lowest_mixture_of_other_formulas": [{"formula": "HfNi", "space_group": "Cmcm", "share_of_atoms": 0.5, "formation_energy_eV_per_atom": -0.5, "structure_is_from": "the Materials Project"}, {"formula": "Hf2NiIr", "space_group": "P2_1/m", "share_of_atoms": 0.5, "formation_energy_eV_per_atom": -0.779, "structure_is_by_analogy": true}], "energy_above_that_mixture_meV_per_atom": 12}, "structure": {"cell": {"a": 3.252, "b": 4.14, "c": 9.846}, "sites": [["Hf", "1a", 0, 0, 0], ["Hf", "1b", 0, 0.5, 0.2894], ["Hf", "1c", 0.5, 0, 0.5047], ["Hf", "1d", 0.5, 0.5, 0.7797], ["Ni", "1a", 0, 0, 0.7234], ["Ni", "1b", 0, 0.5, 0.5615], ["Ni", "1c", 0.5, 0, 0.2385], ["Ir", "1d", 0.5, 0.5, 0.0575]], "relaxed_in": "r²SCAN", "before_relaxation": {"source": "a calculated one from the Alexandria database", "space_group": "Pmm2", "cell": {"a": 3.307, "b": 4.148, "c": 9.848}, "sites": [["Hf", "1a", 0, 0, 0], ["Hf", "1b", 0, 0.5, 0.2893], ["Hf", "1c", 0.5, 0, 0.5043], ["Hf", "1d", 0.5, 0.5, 0.7806], ["Ni", "1a", 0, 0, 0.7239], ["Ni", "1b", 0, 0.5, 0.5611], ["Ni", "1c", 0.5, 0, 0.2383], ["Ir", "1d", 0.5, 0.5, 0.0573]]}}, "notes_on_the_results": {"notes": ["Another structure of this formula, one built by analogy with a form of Ni₃IrGe₄, in space group Pm, lies 2 meV per atom above the crystal, which counts as a tie, and has nearly the same volume.", "The relaxed crystal is itself among the listed phases, one from Alexandria.", "No lower state came from starting with parallel or opposed spins."]}, "run_times": {"relaxation_and_ground_state": ["The learned potential PET-OMat, first guess at the structure, which DFT may not use (8 atoms): 8 s on 4 vCPUs (AMD EPYC).", "r²SCAN single point, 14 runs: from 12 s (8 atoms, 252 k-points, light settings) to 3.4 min (16 atoms, 126 k-points, spin-polarised, light settings) on 4 vCPUs, summing to 8.6 min.", "r²SCAN relaxation (8 atoms, 288 k-points, 6 steps): 26 s on 4 vCPUs (AMD EPYC 9R45).", "r²SCAN single point with band energies (8 atoms, 324 k-points, bands at 300 k-points): 65 s on 4 vCPUs (Intel Xeon 6975P-C).", "r²SCAN single point with density of states (8 atoms, 189 k-points, 1,512-point k-mesh for the density of states): 25 s on 4 vCPUs (AMD EPYC 9R45).", "r²SCAN+SOC single point with density of states (8 atoms, 189 k-points, 1,512-point k-mesh for the density of states): 2.8 min on 4 vCPUs (AMD EPYC 9R45).", "Together these used 54 vCPU-minutes."]}}